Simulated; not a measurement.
{"formula": "IrPdZn6", "space_group": "Pmm2", "property": "Mössbauer parameters", "of": {"nucleus": "193Ir"}, "method": {"name": "r²SCAN", "program": "dft", "known_error": "These runs use's own PAW data, which differ from the ground state's."}, "notes": ["Spin–orbit coupling is left out, which can move the gradients at and beside Ir. In our tests it moved some heavy elements' by next to nothing, and Bi's in Bi₂Se₃ by over half."], "structure": {"cell": {"a": 4.301, "b": 5.289, "c": 4.842}, "sites": [["Ir", "1a", 0, 0, 0], ["Pd", "1d", 0.5, 0.5, 0.331], ["Zn", "1b", 0, 0.5, 0.0176], ["Zn", "1c", 0.5, 0, 0.3027], ["Zn", "2g", 0, 0.242, 0.5057], ["Zn", "2h", 0.5, 0.2528, 0.8243]], "relaxed_in": "r²SCAN", "starting_structure": "a calculated one from the Open Quantum Materials Database"}, "values": {"sites": {"Ir": {"isomer_shift_mm_per_s": -0.55, "quadrupole_splitting_mm_per_s": -0.93, "Vzz_1e21_V_per_m2": -5.45, "asymmetry": 0.8, "Vzz_axis": "along c"}}}, "ground_state": {"method": "r²SCAN", "program": "dft", "energy_above_hull_meV_per_atom": 14, "magnetic_order": "none"}, "notes_on_the_results": {"notes": ["The parameters are for atoms at rest. Velocities are for the γ ray of 73 keV. The splitting has the sign of eQVzz, for the ground level's tabulated quadrupole moment Q of +751 mb (Stone, IAEA, INDC(NDS)-0833, 2021).", "By Löwdin's projections in the DFT code, Ir's d orbitals hold 8.64 electrons, and dxy + dx²−y² − (dxz + dyz)/2 − dz² is +0.01, with z along the axis of Vzz. These counts move charge from anions to cations, so they compare only between sites with like neighbours, and to about 0.03 electron. A positive imbalance makes Vzz more positive, but uneven p orbitals, which aren't counted, often outweigh it.", "The isomer shift is against Ir metal, from the density at the nucleus by a straight line that is fitted to the measured shifts of 7 sites. So few sites make the known error itself unsure, and five of them are complex ions, which we calculated in salts of our own choice."]}, "run_times": {"this_property": ["r²SCAN single point with electric field gradients (8 atoms, 3,432 k-points): 3.0 min on 4 vCPUs (Intel Xeon).", "r²SCAN single point with electric field gradients on a coarser k-mesh as a check (8 atoms, 1,716 k-points): 34 s on 4 vCPUs (Intel Xeon).", "r²SCAN single point (8 atoms, 784 k-points): 52 s on 4 vCPUs (AMD EPYC).", "Together these used 18 vCPU-minutes."]}}